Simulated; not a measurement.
{"formula": "TiVO4", "space_group": "C222_1", "property": "refractive index and optical absorption", "method": {"name": "r²SCAN+U by independent particles, moved to HSE06's gap, without excitons, local fields, phonons or spin–orbit coupling", "program": "dft"}, "notes": ["HSE06 can hold up moments and open a false gap in a compound that is really a metal, as many with one d electron or a mixed valence are.", "The remaining notes are on the crystal's structure and ground state.", "r²SCAN+U can choose the wrong magnetic order, or give one to a crystal that really has none.", "A U can give moments to a compound with one d electron that really has none, as it does the metal SrVO₃, and VO₂, whose ions really pair."], "caution": "Some of these results are doubtful; see the notes after them.", "structure": {"cell": {"a": 5.295, "b": 9.607, "c": 5.304}, "sites": [["Ti", "4a", 0.2399, 0, 0], ["V", "4b", 0, 0.2549, 0.25], ["O", "4b", 0, 0.0372, 0.25], ["O", "4b", 0, 0.4493, 0.25], ["O", "8c", 0.2451, 0.2098, 0.0144]], "relaxed_in": "r²SCAN+U (U = 1.4 eV on Ti and 1 eV on V)", "starting_structure": "a calculated one from the Materials Project"}, "values": {"refractive_index_at_589_nm": null, "onset_of_direct_absorption_at_1_per_μm_eV": null}, "ground_state": {"method": "r²SCAN+U", "program": "dft", "energy_above_hull_meV_per_atom": 30, "magnetic_order": "ferromagnetic"}, "notes_on_the_results": {"notes": ["The unshifted direct gap is under 0.15 eV. The dipoles grow as one over that gap, and a shift doesn't shrink them, so the absorption near the edge can be far too high. So none of the figures in these notes is given as a value.", "Optical spectrum by independent particles, in the DFT code with r²SCAN+U, without excitons, local fields, phonons or spin–orbit coupling. Every transition is moved up by 1.43 eV, which makes the least direct gap 1.57 eV, as in HSE06. That is also its band gap.", "The transition across r²SCAN+U's least direct gap, at Γ, is weak: its Kane energy 2|p|²/m is 0.08 eV, as a mean over polarisations (0.00 along a, 0.00 along b and 0.25 along c). The first one at that point whose mean Kane energy is 1 eV or more lies 1.99 eV higher.", "Averaged over polarisations, absorption reaches 1 per μm (10⁴ cm⁻¹) at 1.57 eV, which is at the band gap of 1.57 eV, and 10 per μm at 3.30 eV. At 589 nm (2.10 eV) it is 3.3 per μm.", "Some polarisation reaches 1 per μm at 1.57 eV, and at 2.95 eV all of them do, a spread of 1.39 eV. By axis, it is first reached at 1.64 eV along a, 2.95 eV along b and 1.57 eV along c.", "Up to 9 eV, the mean ε₂, smoothed by 0.1 eV, has peaks of 1.3 at 1.8 eV, 1.5 at 3.4 eV and 6.9 at 6.0 eV.", "With the ions held, the mean permittivity is 5.76 in the static limit, for a long-wave index of 2.40 and a birefringence of 0.246. At 589 nm the mean refractive index is 2.38 (2.41 along a, 2.33 along b and 2.39 along c), with a birefringence of 0.075. That photon's energy lies above the direct gap, so the index there is the real part of a complex one, and can change fast with the wavelength. The mean index rises by 0.0535 from 656 to 486 nm, for an Abbe number of 25.7, which doesn't count, since the crystal absorbs at or near those wavelengths.", "Sunlight (AM1.5G) offers 26.7 mA/cm² above the band gap of 1.57 eV, of which a film 500 nm thick on a mirror, with no reflection at its front, absorbs 25.2. With only the radiative loss of a perfect absorber with that gap, the film's efficiency would be 29.5%.", "The shift exceeds the gap that it corrects, so the strength of the absorption near the edge is uncertain. In a magnet one shift for all transitions is crude, and those within an ion's own shell, which colour many such crystals, are missing.", "The remaining notes are on the crystal's structure and ground state.", "Another structure of this formula, one from Alexandria in space group C2/m, lies 25 meV per atom below the crystal."], "on_the_method": {"known_error": "Our tests don't cover a spectrum that fails its checks."}}, "run_times": {"this_property": ["HSE06 single point (12 atoms, 64 k-points, spin-polarised): 20 s on 16 vCPUs (AMD EPYC).", "r²SCAN+U single point with independent-particle optics (12 atoms, 300 k-points, 102 bands, k·p interpolation between the k-points, spin-polarised): 2.1 min on 4 vCPUs (AMD EPYC).", "r²SCAN+U single point with independent-particle optics (12 atoms, 300 k-points, 1 k-point for the optics, 35 empty bands, spin-polarised): 1.8 min on 4 vCPUs (AMD EPYC).", "Together these used 21 vCPU-minutes."]}}